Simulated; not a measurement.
{"material": "amorphous Si₇₇Y₁₈B₅ oxide", "nominal_atomic_percent": {"B": 1.73, "O": 65.34, "Si": 26.69, "Y": 6.24}, "how_its_cells_were_made": "The learned potential PET-MAD-S 1.6 cooled 6 melts of about 100 atoms (starting temperature 4400 to 4500 K) at 120 K/ps, with its pressure corrected to DFT's, to 45% of their starting temperature, and then to 300 K in a few ps. VASP, in r²SCAN+rVV10 without spin, then relaxed each glass's atoms and volume at 0 K. Springs kept the hot anions from pairing. So fast a quench leaves more disorder than a real glass has, and the composition may really crystallise or unmix.", "cell": "Number 6 of 6. One cell's values scatter about the glass's.", "atoms_in_the_cell": {"B": 2, "O": 64, "Si": 26, "Y": 6}, "structure": {"method": "A learned potential's quench, last relaxed in r²SCAN+rVV10 by our DFT code.", "cubic_cell_side_angstrom": 11.137, "positions_angstrom": {"B": [[1.44, 2.98, 4.7], [10.29, 8.29, 7.6]], "O": [[8.07, 2.43, 0.77], [4.82, 8.86, 8.94], [6.01, 4.18, 7.11], [7.67, 10.13, 2.79], [7.35, 7.86, 1.35], [7.48, 5.51, 2.62], [6.74, 1.64, 2.88], [4.46, 2.46, 8.24], [10.02, 4.22, 0.57], [8.62, 3.24, 9.47], [3.75, 5.18, 2.79], [7.33, 9.64, 7.76], [1.82, 6.29, 9.26], [3.94, 10.5, 4.83], [8.7, 0.69, 8.53], [7.56, 4.89, 11.0], [9.77, 9.32, 8.34], [6.67, 0.11, 4.9], [3.81, 9.51, 2.31], [1.18, 6.2, 2.58], [5.18, 3.76, 4.57], [7.66, 4.65, 5.08], [3.57, 4.94, 7.78], [9.67, 8.57, 1.67], [1.03, 1.48, 1.09], [1.0, 2.42, 5.87], [3.28, 1.65, 10.5], [2.59, 3.69, 4.67], [9.33, 10.74, 6.25], [5.56, 7.29, 3.12], [3.54, 7.53, 11.1], [5.68, 3.39, 0.94], [2.06, 0.05, 3.23], [1.0, 4.67, 7.29], [6.12, 11.08, 9.48], [10.26, 1.63, 10.39], [7.79, 7.22, 4.52], [0.63, 2.8, 3.59], [1.86, 2.49, 8.45], [10.35, 8.33, 6.22], [9.1, 1.0, 3.72], [0.93, 10.28, 6.38], [7.93, 10.2, 0.24], [0.28, 8.19, 10.72], [10.5, 2.54, 7.82], [5.86, 0.81, 0.71], [9.88, 5.72, 3.78], [1.1, 8.7, 1.99], [1.84, 8.92, 8.75], [5.27, 4.55, 9.69], [10.89, 7.29, 8.29], [10.75, 10.6, 0.84], [5.54, 6.02, 0.83], [5.76, 8.77, 5.32], [2.31, 8.59, 4.34], [5.58, 6.2, 5.53], [3.01, 0.15, 8.34], [3.8, 2.46, 2.68], [5.53, 9.38, 0.23], [10.72, 9.84, 4.13], [0.88, 11.1, 9.85], [5.09, 10.55, 6.99], [2.27, 7.02, 6.75], [3.16, 10.06, 10.69]], "Si": [[0.83, 3.05, 7.35], [3.85, 3.79, 3.58], [9.54, 2.01, 8.98], [6.41, 10.67, 11.02], [0.93, 7.63, 9.35], [11.09, 8.99, 0.95], [4.83, 4.04, 8.22], [5.45, 10.36, 5.4], [2.21, 10.38, 9.42], [4.25, 8.81, 10.56], [3.19, 1.73, 8.93], [6.6, 2.14, 1.37], [6.08, 4.63, 5.56], [8.16, 9.22, 1.55], [5.84, 10.0, 8.31], [0.21, 0.73, 11.09], [6.17, 7.39, 4.64], [8.75, 10.44, 7.73], [5.97, 4.69, 11.13], [10.65, 9.93, 5.73], [8.29, 5.72, 4.03], [7.63, 0.46, 3.59], [6.52, 6.64, 1.94], [8.68, 3.71, 11.04], [2.17, 5.74, 7.71], [2.96, 9.91, 3.58]], "Y": [[3.3, 0.9, 1.39], [2.7, 9.1, 6.53], [11.13, 0.69, 3.07], [0.02, 4.5, 2.34], [0.21, 7.67, 3.79], [3.16, 7.15, 2.09]]}}, "density": {"method": "The volume that VASP's r²SCAN+rVV10 gave after the learned potential's quench.", "known_error": "It was 4% from the measured density (root mean square) in 45 oxide glasses and dense films.", "g_per_cm3": 2.78}, "thermal_conductivity": {"method": "Calculated by the harmonic theory of Allen and Feldman, in r²SCAN+rVV10 without spin, by our plane-wave PAW DFT code. That relaxed the cell's atoms again at its volume, to 0.003 eV/Å, and found its force constants by perturbation theory, at 500 eV and Γ. They were interpolated to 4×4×4 wavevectors, with the long-ranged forces of the Born charges. A mode's diffusivity sums its couplings to the others by the heat flux, and we gave that sum's delta function a Gaussian's standard deviation of 1.5 meV, which is four spacings of the lower half of the modes. The modes have Bose–Einstein statistics, and the structure is frozen at every temperature. Anharmonicity, the long free paths of sound waves, any electrons' heat and a film's interfaces are left out.", "known_error": "It usually reads low, and it failed its check on films. For about 55 bulk oxide glasses at room temperature, it gave a median 0.8 of the measured value, and 0.65 to 1.1 for eight in ten. About a quarter of those were measured as diffusivities, which we multiplied by our own heat capacities. For 19 oxide and nitride films the median was 0.8 too, but that range was 0.5 to 1.6, and it predicted the changes between one laboratory's films no better than assuming none. In–Zn and In–Ga–Zn oxides read 0.45 to 0.75, and no oxide of Hf or Zr could be checked. Other temperatures are nearly unchecked, and the cold values can be much lower still, as Si₃N₄'s was at 100 K.", "cautions": ["Some of these results are doubtful; see the notes after them."], "at_300_k_w_per_m_k": 0.744, "along_x_y_and_z_at_300_k_w_per_m_k": [0.729, 0.72, 0.781], "by_temperature_w_per_m_k": {"100 K": 0.398, "150 K": 0.532, "200 K": 0.624, "250 K": 0.692, "300 K": 0.744, "400 K": 0.816, "500 K": 0.863, "600 K": 0.894}, "notes_on_the_results": {"cautions": ["In this cell, some interpolated modes away from Γ are imaginary, and are left out.", "In this cell, halving or doubling the Gaussian changes the value at 100 K by 10%."]}}, "dielectric_response": {"method": "Perturbation theory in r²SCAN+rVV10 by our DFT code, on a shifted 2×2×2 mesh, with the ions' part from the harmonic modes at Γ. One soft mode can dominate that part in a cell.", "known_error": "These weren't themselves checked against measurements. In 356 oxide cells both constants were a median 2% above those of a method in VASP, whose static constant erred by about 25% against measured oxides. That one was 1.6 to 1.8 times too high for five of nine films with much La or Zr, and only 0.4 to 0.6 of the four highest measured constants, those of Nb₂O₅, SrTa₂O₆, LaLuO₃ and a bismuth borate.", "electronic_dielectric_constant": 2.45, "static_dielectric_constant": 6.23, "mean_born_charges_e": {"B": 2.11, "O": -1.7, "Si": 3.22, "Y": 3.51}}, "run_times": ["r²SCAN+rVV10 relaxation, perturbation theory with a field and Allen–Feldman sums in our DFT code (98 atoms): 373 s on 16 vCPUs (AMD EPYC)."]}